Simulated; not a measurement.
{"material": "amorphous SiO₂/largely crystalline HfO₂ with an oxide layer of 50% Nb and 50% Tm", "family": "dipole layers between amorphous silica and largely crystalline hafnia", "design": {"dopant": "Tm", "codopant": "Nb", "share": 50}, "added_cations_1e14_per_cm2": {"Nb": 3.63, "Tm": 3.63}, "method": "Learned potentials made this structure. NEP89 quenched the two films, and PET-MAD relaxed them, and then, with every mass set to 25 u, melted the middle of the stack at 5000 K, held it at 3200 K for 4.5 ps, cooled it to 1400 K in 9 ps and then to 100 K, and relaxed it. r²SCAN in our DFT code at 500 eV (PAW, Γ point, dipole correction) then relaxed it for up to 12 steps, towards 0.12 eV/Å. Atoms tagged 0 stayed where the potentials put them, and those tagged 2 moved as one body. The undoped stacks' and crystalline oxides' values were calculated beforehand in our DFT code, with the same PAW files. A threshold shift is the vacuum step of a blank, which is the same stack with a layer of HfO₂, less this stack's. The learned potential is poor for open 4f shells, so it melted Lu in place of Tm, and only the DFT relaxation tells the two apart. There Tm is trivalent, with its 4f electrons held in the core, so their levels are left out of the gap.", "check_against_measurements": "This method missed its check: for six elements, differences between mean shifts were 0.32 V off, where 0.25 was allowed and predicting no change gives 0.44. That supports a large change's direction, and not its size. The other quantities are unchecked. No measured shift was compared for Nb. No measured shift was compared for Tm.", "limits": "There is no silicon channel, gate metal or fixed charge, and the layer was put at the interface by hand. The potentials have no explicit long-range electrostatics. PET-MAD's energies favour large dipoles more than r²SCAN's do, so it probably exaggerates differences between layers. The slab's free faces can set its gap. The melt's height is fixed by an assumed volume for each oxide, which the added thickness mostly repeats.", "note": "This is one small glass. Its step scatters from glass to glass by 0.6 to 1.2 V, depending on the layer, so only the mean of many is a prediction. A state's shares are as our DFT code divides it among the atoms, and another division would give other shares.", "caution": "Some of these results are doubtful; see the notes after them.", "zero_of_the_shifts": "The blank only adds HfO₂ to HfO₂, which should shift nothing, yet its vacuum step lies 0.26 ± 0.05 V from that of the stack with no layer, for an unknown cause. So the zero of these shifts is unsure by about that much, and those from the blank were mostly more negative than the measured ones. This layer's mean shift is negative from the blank and positive from the stack with no layer, so the calculation doesn't show which way it moves a threshold.", "threshold_shift_of_all_cells_V": {"mean": -0.153, "standard_error": 0.073, "cells": 128, "mean_from_the_stack_with_no_layer": 0.112}, "r2SCAN": {"vacuum_step_hafnia_less_silica_eV": 0.306, "slab_gap_eV": 3.377, "highest_filled_state_shares": {"Si": 0.0, "O": 0.95, "Hf": 0.05, "Nb": 0.0, "Tm": 0.0}, "lowest_empty_state_shares": {"Si": 0.0, "O": 0.31, "Hf": 0.04, "Nb": 0.64, "Tm": 0.01}, "threshold_shift_V": -1.554, "largest_force_left_eV_per_angstrom": 0.098, "dopants": {"Nb": {"effective_coordination_number": 4.29, "oxygen_bond_angstrom": 1.893, "share_of_its_oxygens_on_Si": 0.06, "share_of_its_oxygens_on_Hf": 0.71}, "Tm": {"effective_coordination_number": 5.11, "oxygen_bond_angstrom": 2.212, "share_of_its_oxygens_on_Si": 0.38, "share_of_its_oxygens_on_Hf": 0.52}}, "Si_O_Si_bridges": 44, "oxygens_on_one_Si": 8, "O_O_bonds": 0}, "structure_from_the_learned_potentials": {"cell_angstrom": [10.5, 10.5, 29.0], "elements": "Si O O O O O O Si O Si O O Si O Si Si O O O O O O O Si O Si Si Si O Si O O Si O Si O O O Si Si O O O O O O Si Si O O O O O O Si Si O O O O O Si Si O O O O Si O Si O Si Hf O O Hf O O Hf Hf Hf O O Hf O O Hf O O O O O O Hf Hf O O Hf O O O O O O O O Hf O O Hf O O Hf Hf O O Hf O O O O O O Hf O Hf O O O Hf O O O Hf Hf Hf Hf O O O O O Hf Hf Nb O Tm O O O O O Tm O O Nb O Tm Nb O O Tm O O O Nb O O", "tags": "111010101010111010011001010101100011111010010110000111001101001101000001211112221112221121212212111211121112221221221211222121111212212121212222111111111111111111111111", "positions_angstrom": [[6.505, 3.829, 11.58], [0.359, 10.156, 11.474], [9.945, 5.514, 13.209], [4.388, 4.452, 5.894], [2.698, 8.975, 11.68], [7.135, 4.186, 5.826], [10.266, 2.373, 11.607], [8.097, 5.47, 6.202], [3.685, 5.185, 13.999], [2.338, 1.19, 5.638], [6.115, 1.34, 9.62], [5.652, 2.505, 7.271], [5.862, 8.034, 9.351], [7.108, 6.769, 9.574], [10.461, 5.976, 11.74], [0.326, 8.301, 8.263], [8.469, 0.53, 10.914], [5.387, 7.601, 7.871], [7.51, 8.94, 6.805], [6.282, 9.762, 12.053], [9.937, 6.419, 15.743], [2.685, 3.723, 7.606], [7.8, 0.941, 7.395], [1.026, 3.168, 10.942], [9.202, 10.196, 5.249], [4.682, 1.645, 10.406], [0.176, 9.542, 5.581], [9.021, 6.24, 14.444], [9.549, 5.746, 5.501], [9.762, 0.792, 11.906], [9.212, 6.053, 10.692], [5.148, 8.707, 5.609], [6.307, 1.23, 8.043], [0.181, 9.492, 7.195], [1.249, 8.844, 11.099], [5.964, 5.23, 12.197], [9.363, 8.103, 8.956], [4.771, 8.171, 10.487], [7.312, 5.139, 8.934], [5.132, 10.328, 5.866], [7.395, 3.211, 12.761], [1.743, 5.409, 5.666], [5.978, 4.854, 8.108], [2.352, 2.888, 11.813], [0.517, 6.892, 7.473], [3.548, 1.935, 9.281], [4.337, 9.268, 11.725], [0.481, 6.482, 5.899], [0.49, 7.967, 5.113], [2.345, 2.781, 5.18], [3.814, 0.568, 5.32], [6.858, 9.308, 9.484], [1.333, 8.645, 9.464], [0.846, 4.78, 11.122], [2.765, 4.144, 6.036], [6.256, 7.944, 6.541], [7.36, 4.126, 10.167], [4.23, 0.347, 11.228], [8.501, 5.274, 7.777], [5.152, 2.941, 11.26], [6.557, 0.323, 5.203], [7.849, 10.387, 6.134], [7.441, 9.803, 10.955], [0.629, 7.444, 11.724], [1.267, 0.123, 5.008], [1.079, 2.678, 9.395], [5.297, 0.058, 7.491], [2.272, 2.344, 8.351], [1.971, 1.234, 7.222], [5.749, 4.013, 6.717], [7.004, 6.656, 5.922], [8.599, 7.422, 10.163], [10.009, 2.107, 23.556], [8.893, 8.825, 17.354], [0.103, 4.334, 17.77], [0.336, 5.532, 19.645], [1.153, 9.52, 17.808], [3.611, 3.855, 23.983], [2.169, 7.354, 22.461], [4.76, 5.604, 23.549], [3.162, 6.456, 19.03], [6.555, 10.204, 15.448], [4.795, 0.546, 19.91], [10.007, 5.606, 23.565], [6.009, 5.605, 21.964], [6.051, 0.354, 23.93], [6.428, 1.934, 19.675], [7.054, 3.802, 20.418], [8.86, 7.357, 23.992], [1.425, 0.947, 15.734], [8.863, 0.363, 23.991], [9.378, 2.887, 16.043], [8.86, 3.854, 23.986], [4.758, 9.101, 23.555], [1.233, 9.115, 19.841], [0.759, 9.099, 21.98], [2.308, 4.761, 19.731], [10.258, 1.904, 19.954], [5.065, 6.79, 19.655], [0.802, 3.857, 23.929], [8.519, 2.336, 18.845], [2.951, 3.209, 17.038], [7.979, 5.002, 14.752], [3.287, 9.103, 22.167], [8.735, 5.563, 18.946], [1.982, 0.444, 20.392], [0.081, 7.787, 17.022], [8.538, 2.107, 22.167], [0.803, 0.356, 23.929], [7.424, 7.356, 22.458], [9.944, 10.341, 19.864], [3.611, 7.354, 23.982], [10.01, 9.105, 23.567], [0.929, 2.877, 16.596], [8.537, 9.108, 22.18], [3.283, 5.604, 22.166], [8.488, 9.067, 19.257], [0.766, 2.105, 21.974], [8.319, 7.554, 13.93], [10.126, 7.792, 19.36], [0.757, 5.609, 21.978], [3.29, 2.103, 22.173], [6.052, 3.861, 23.93], [8.6, 3.939, 17.648], [3.612, 0.352, 23.986], [5.152, 9.046, 19.98], [10.249, 3.812, 20.393], [9.351, 0.939, 13.426], [4.778, 3.165, 19.011], [7.425, 0.357, 22.463], [1.832, 7.23, 20.455], [8.536, 5.607, 22.177], [6.051, 7.351, 23.925], [6.812, 5.667, 19.704], [7.422, 3.857, 22.458], [5.984, 5.081, 14.198], [4.758, 2.104, 23.562], [7.411, 7.597, 20.303], [6.012, 2.111, 21.979], [4.019, 5.78, 17.223], [0.801, 7.356, 23.939], [6.012, 9.1, 21.972], [2.173, 3.854, 22.457], [2.174, 0.353, 22.459], [2.77, 3.508, 13.624], [5.683, 6.887, 14.843], [9.202, 3.01, 13.907], [6.238, 1.419, 17.656], [1.636, 8.341, 15.564], [4.505, 8.597, 13.217], [7.35, 0.194, 20.301], [1.104, 3.466, 14.545], [3.588, 7.4, 14.757], [3.749, 2.234, 14.205], [1.412, 6.629, 17.965], [4.674, 4.051, 17.242], [6.236, 9.156, 18.267], [6.6, 8.708, 13.986], [5.552, 10.348, 16.939], [4.091, 9.162, 15.934], [6.607, 4.698, 17.877], [3.125, 1.772, 19.062], [3.348, 8.687, 19.206], [8.325, 8.455, 11.335], [5.518, 3.736, 15.626], [2.302, 10.008, 16.402], [3.664, 0.56, 17.383], [0.992, 1.911, 18.418]]}, "structure_after_r2SCAN": {"cell_angstrom": [10.5, 10.5, 29.0], "elements": "Si O O O O O O Si O Si O O Si O Si Si O O O O O O O Si O Si Si Si O Si O O Si O Si O O O Si Si O O O O O O Si Si O O O O O O Si Si O O O O O Si Si O O O O Si O Si O Si Hf O O Hf O O Hf Hf Hf O O Hf O O Hf O O O O O O Hf Hf O O Hf O O O O O O O O Hf O O Hf O O Hf Hf O O Hf O O O O O O Hf O Hf O O O Hf O O O Hf Hf Hf Hf O O O O O Hf Hf Nb O Tm O O O O O Tm O O Nb O Tm Nb O O Tm O O O Nb O O", "tags": "111010101010111010011001010101100011111010010110000111001101001101000001211112221112221121212212111211121112221221221211222121111212212121212222111111111111111111111111", "positions_angstrom": [[6.628, 3.715, 11.541], [0.383, 10.046, 11.423], [10.083, 5.373, 13.14], [4.388, 4.452, 5.894], [2.743, 8.927, 11.679], [7.135, 4.186, 5.826], [10.36, 2.258, 11.627], [8.097, 5.47, 6.202], [3.898, 5.006, 13.933], [2.338, 1.19, 5.638], [6.122, 1.312, 9.616], [5.652, 2.505, 7.271], [5.883, 8.005, 9.35], [7.127, 6.736, 9.569], [10.525, 5.88, 11.67], [0.326, 8.301, 8.263], [8.52, 0.47, 10.872], [5.387, 7.601, 7.871], [7.51, 8.94, 6.805], [6.284, 9.761, 12.022], [10.111, 6.297, 15.647], [2.685, 3.723, 7.606], [7.8, 0.941, 7.395], [1.076, 3.079, 10.916], [9.202, 10.196, 5.249], [4.684, 1.618, 10.41], [0.176, 9.542, 5.581], [9.166, 6.082, 14.386], [9.549, 5.746, 5.501], [9.809, 0.683, 11.883], [9.232, 6.011, 10.68], [5.148, 8.707, 5.609], [6.307, 1.23, 8.043], [0.181, 9.492, 7.195], [1.312, 8.765, 11.069], [6.174, 5.139, 12.167], [9.38, 8.101, 8.989], [4.806, 8.115, 10.49], [7.322, 5.112, 8.929], [5.132, 10.328, 5.866], [7.572, 3.042, 12.631], [1.743, 5.409, 5.666], [5.978, 4.854, 8.108], [2.447, 2.81, 11.704], [0.517, 6.892, 7.473], [3.567, 1.934, 9.262], [4.388, 9.218, 11.735], [0.481, 6.482, 5.899], [0.49, 7.967, 5.113], [2.345, 2.781, 5.18], [3.814, 0.568, 5.32], [6.872, 9.282, 9.462], [1.388, 8.605, 9.424], [0.878, 4.69, 11.008], [2.765, 4.144, 6.036], [6.256, 7.944, 6.541], [7.416, 4.035, 10.092], [4.236, 0.298, 11.198], [8.501, 5.274, 7.777], [5.207, 2.899, 11.27], [6.557, 0.323, 5.203], [7.849, 10.387, 6.134], [7.448, 9.785, 10.93], [0.701, 7.346, 11.65], [1.267, 0.123, 5.008], [1.053, 2.599, 9.365], [5.297, 0.058, 7.491], [2.272, 2.344, 8.351], [1.971, 1.234, 7.222], [5.749, 4.013, 6.717], [7.004, 6.656, 5.922], [8.615, 7.388, 10.183], [10.279, 1.882, 23.418], [9.14, 8.699, 17.241], [0.346, 4.175, 17.645], [0.592, 5.318, 19.509], [1.399, 9.372, 17.701], [3.881, 3.631, 23.845], [2.439, 7.13, 22.323], [5.03, 5.379, 23.411], [3.413, 6.269, 18.875], [6.702, 10.062, 15.36], [5.055, 0.321, 19.723], [10.277, 5.382, 23.427], [6.279, 5.38, 21.826], [6.321, 0.129, 23.792], [6.7, 1.733, 19.548], [7.321, 3.59, 20.281], [9.13, 7.133, 23.854], [1.637, 0.805, 15.609], [9.133, 0.138, 23.853], [9.617, 2.695, 15.972], [9.13, 3.63, 23.848], [5.028, 8.877, 23.417], [1.493, 8.905, 19.72], [1.029, 8.875, 21.842], [2.567, 4.555, 19.562], [10.486, 1.689, 19.848], [5.318, 6.578, 19.507], [1.072, 3.633, 23.791], [8.762, 2.111, 18.734], [3.187, 3.038, 16.913], [8.163, 4.816, 14.707], [3.557, 8.878, 22.029], [8.977, 5.363, 18.845], [2.255, 0.218, 20.261], [0.317, 7.654, 16.919], [8.808, 1.883, 22.029], [1.073, 0.132, 23.791], [7.694, 7.132, 22.32], [10.205, 10.125, 19.757], [3.881, 7.13, 23.844], [10.28, 8.881, 23.428], [1.172, 2.705, 16.512], [8.808, 8.884, 22.042], [3.553, 5.38, 22.028], [8.736, 8.876, 19.143], [1.036, 1.881, 21.836], [8.426, 7.354, 13.826], [10.385, 7.591, 19.192], [1.027, 5.385, 21.84], [3.56, 1.879, 22.035], [6.322, 3.637, 23.792], [8.837, 3.743, 17.563], [3.882, 0.128, 23.848], [5.409, 8.824, 19.859], [10.488, 3.604, 20.253], [9.401, 0.783, 13.401], [5.033, 2.982, 18.909], [7.695, 0.133, 22.325], [2.092, 7.01, 20.315], [8.806, 5.383, 22.038], [6.321, 7.126, 23.787], [7.058, 5.461, 19.586], [7.692, 3.633, 22.32], [6.152, 4.959, 14.165], [5.028, 1.88, 23.424], [7.664, 7.39, 20.17], [6.282, 1.886, 21.841], [4.276, 5.575, 17.064], [1.071, 7.132, 23.801], [6.282, 8.876, 21.834], [2.443, 3.63, 22.319], [2.444, 0.129, 22.321], [2.951, 3.357, 13.525], [5.856, 6.76, 14.79], [9.372, 2.881, 13.86], [6.47, 1.278, 17.525], [1.821, 8.221, 15.434], [4.587, 8.464, 13.18], [7.608, -0.016, 20.175], [1.294, 3.335, 14.444], [3.744, 7.204, 14.773], [3.885, 2.032, 14.061], [1.69, 6.475, 17.796], [4.928, 3.838, 17.136], [6.493, 8.96, 18.147], [6.716, 8.567, 13.901], [5.752, 10.186, 16.883], [4.296, 8.954, 15.903], [6.855, 4.491, 17.745], [3.363, 1.61, 18.987], [3.609, 8.476, 19.06], [8.289, 8.413, 11.348], [5.733, 3.526, 15.498], [2.517, 9.873, 16.285], [3.875, 0.431, 17.247], [1.232, 1.737, 18.32]]}, "notes_on_the_results": {"known_limit": "Where our DFT code holds a lanthanide's 4f shell in the core, it uses pslibrary's PAW files with an added f projector. That projector was set by agreement with VASP, so a repeat in VASP isn't wholly independent. "}, "run_times": ["melt and quench of 2 cells with the learned potential PET-MAD, 64 runs (168 atoms): 2,195 to 6,364 s each on 4 vCPUs (AMD EPYC, Intel Xeon).", "r²SCAN relaxation in our DFT code, 128 runs (168 atoms): 156 to 834 s each on 16 vCPUs (AMD EPYC, Intel Xeon).", "HSE06 single point in our DFT code, 4 runs (168 atoms): 662 to 961 s each on 16 vCPUs (AMD EPYC)."]}